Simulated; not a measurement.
{"film": "TiSi2", "face": "C49-TiSi₂(021)", "precursor": "TiF4", "co_reactants": ["SiCl4", "H2"], "about": "A calculated cycle of thermal atomic layer deposition (ALD), in growth on one face of the film itself, so it says nothing of nucleation on another material. Its values are calculated, and use a measurement only where they say so. The precursor and the process may never have been tried, and volatility wasn't calculated. * marks an adsorbed species, (g) a gas and (s) a solid. Formulas show which atoms are joined, and no multiple bonds.", "caveat": "In rev-vdW-DF2's tests of this slab with Cl, CO and an adatom, a finer k-mesh than the energies' moved an energy of adsorption by up to 0.010 eV (0.7%), a wider cell (where the site was the same) by 0.01 eV (0.8%), and more held layers by 0.04 eV (3.3%), where the percentages are of those energies' mean size. By rev-vdW-DF2's static energies this ending would take up more Si even at the film's Si-poor limit, so a lone fragment here binds to a face that would probably be partly covered. The solid TiSi2 of a cycle's reactions is the usual form, against which this one's static energy is -0.015 eV an atom in rev-vdW-DF2. The film is taken to be this form of the crystal, though it may grow in another, or be amorphous.", "series": ["Thermal ALD on C49-TiSi₂(021) with SiCl4 and then H2, in which the metal's precursor changes", "Thermal ALD on C49-TiSi₂(021) from TiF4, in which the co-reactant changes", "Thermal ALD from TiF4 and SiCl4 and then H2, in which the film or its face changes"], "conditions": "TiF4 at 10 Pa for 2 s, then SiCl4 at 100 Pa for 10 s, then H2 at 100 Pa for 10 s, each followed by 5 s in vacuum.", "method": {"slab": "The slab was cut from the crystal at rev-vdW-DF2's lattice (a = 3.537, b = 13.585, c = 3.572 Å), and is 8.6 Å thick, with its lowest 56% of atoms held and Si outermost. In rev-vdW-DF2 it had the lowest surface energy, by only 0.1%, of 34 endings of 9 low-index faces that aren't polar, each in its smallest cell, at chemical potentials midway between those of the film's equilibria with its two neighbouring solids.", "dft": "Plane-wave PAW DFT in our DFT code. Each adsorbed fragment and each step was calculated alone on a slab about 11 to 14 Å wide. Learned potentials proposed poses and paths, and rev-vdW-DF2 gave the structures and the adsorbates' harmonic vibrations. r²SCAN+rVV10, optB88-vdW and RPBE are single points on those. optB88-vdW is close kin to rev-vdW-DF2, so their agreement shows little. RPBE has no dispersion, and can leave a molecule unbound on those structures, which acts as a false barrier to its landing, so its kinetics means little for bulky precursors.", "network": "The steps were listed by rule: the loss of each ligand, the scissions of small fragments, chosen transfers of H and of ligands, and the ways to volatile products. A step outside that list may be faster. A metal complex or silane that any of our cycles doses is taken only in the pose in which it lands, even where a step makes it on the face. Some have a form that is lower by 0.2 to about 2 eV, so such a step can be far too slow.", "rates": "Harmonic transition-state theory, on the adsorbates' own modes less a saddle's lowest, with those under 50 cm⁻¹ raised to that, and ideal gases with their full entropy. There's no tunnelling, and equivalent paths count once. Diffusion and a molecule's landing in its adsorbed state are assumed to have no barrier. An atom joins or leaves a solid, with no barrier, as a bare adatom. On a flat face a lone one usually lies well above the solid, so the last ligand may leave more easily at a real step or island. A metal atom can also do so with one of the face's O, as at a kink, and in a further run with one halogen. Either can give etching, which may or may not be real. Where DFT's layers of a compound film's own elements, or of Al or Zn, gather into islands, atoms also pass straight between those and the solids, which can speed etching as well as growth, though a step's values are a lone adatom's. Other atoms first have to leave theirs.", "simulation": "Our own mean-field rate equations, with 15 sites a nm² and nothing fitted to measurements, ran from the clean face for up to 100 cycles. Residues can go on building up for thousands, so even a growth that isn't marked as still changing may later fall, or stop. By-products never return, one with a metal, Si or B but no C or H leaves no faster than its vapour pressure in that functional allows (where it isn't also a reactant, and the calculated solids and 100 Pa of O2 can make it up; RPBE's is often many powers of ten above the others', and can give false etching), and the face keeps its structure. In a cycle, residues stay on top and block the face, and a solid that their chemical potentials favour is only noted. The precursor was also run by itself, on the steps that all its cycles on this face share, and once more with its metal's carbides, nitrides, oxides and phosphides free to grow and one atomic layer of the film within reach. Any carbon of its own can also become graphite, with no barrier, in a third such run, and in no other. In those three its own O, and its N except on a nitride, are crowded as its other fragments are. No other solid has a surface of its own, so the model can miss the growth of an oxide that ends a real window. The cycles ended sooner only where they repeated exactly, or were very slow to integrate. Any others are marked as still changing if their deposit varied by over 5% plus 0.005 atoms a nm² in the last 30, unless they swing. A swing's mean can depend on the time steps. The metal and each calculated compound of the film's two elements can grow, with no barrier to nucleation or to mixing, though a bare metal atom reaches a compound only through its pure solid, and one atomic layer of the earlier film can react in each cycle, or in the whole of a reactant's run by itself. Many windows rest on that depth. Si or B that nothing takes up stays adsorbed, so its dose limits itself by assumption. Bare foreign adatoms that are under 1e-20 a site name no solid, unless the face also holds islands of them, or bare carbon chains.", "crowding": "A fragment's binding weakens as in DFT's layers of it, or of one with the same two or more atoms other than H, and steeply beyond the densest, which a small cell can make too sharp for a large ligand. Any other, and NH3, is raised by the layer's spreading pressure times its van der Waals footprint, and if it's volatile by at most its binding. Any attraction in DFT's layers is left out, unless single atoms gather into islands. A gas with a calculated vapour pressure counts as volatile above 1e-4 Pa, a sharp switch that can itself start or stop the growth. Only this cycle's own layers lend their curves, so another cycle on this face may crowd the same fragment differently. A molecule that may lie on top of the layer takes almost no room, so one that evaporates slowly can pile up past a layer. A metal complex's saddle is raised as its reactants are, and any other by the mean of its two sides. There are no hydrogen bonds between unlike species, so NH3 and H2O are hindered too much. In 5678 of our rev-vdW-DF2 calculations of a fragment or a saddle in a layer of another, made after this rule was chosen, the mean rise was 0.52 eV, and 0.80 eV by this rule, whose mean error was 0.50 eV (77% of the rises' mean size). 40% of those layers were of O, CO, Cl or F, and 75% on pure metals. A full layer can jam, since a step's products need their whole size in it, which can give a false lack of growth. Growth can be very sensitive to those sizes: making one residue 7% smaller cut one cycle's a hundredfold, and giving fragments that differ only in H their own sizes, in place of one, moved some onsets by over 200 K, in several functionals alike. The model also assumes that H crowds only H, that bare metal atoms crowd only each other, that a co-reactant's own O, N, halogen, Si, B, Al or Zn species crowd only each other (but for O beside a halide or oxide precursor), and that all the rest crowd each other. In DFT's layers those groups do crowd each other. The assumption stands in for a real layer's defects and for reactions on top of it, so the groups' amounts can add up to more than a real face holds. One further run has a single group."}, "checks_against_measurements": ["This model missed our pass mark against published processes (70% of each outcome right, and temperatures within 50 K, better than guessing their median and 75% in order). So did an earlier version, whose cases guided its changes. It ran at its own doses, on flat faces, and is fitted to no case, but wasn't built blind to any. Growth counted, self-limited or not, at any temperature that the paper tried, unless one foreign solid stayed favoured. The figures are rev-vdW-DF2's. Its new cases are too few for a pass. Of 6 processes that grew the metal, it grew it in 3, but all of those are just old cases with one more dose. In 6 that grew an oxide or a nitride, it grew no metal, but nothing else either. For 7 precursors, its temperatures of decomposition were a mean 219 K from the published ones (42% of the absolute temperature; +162 K with its sign), or 120 K (23%; +40 K) if their carbon can become graphite, against 85 K for guessing their median. Many of the published ones are only upper bounds, and one is disputed. On the old cases, which are no test of the changes, it grew the metal in 19 of the 24 that did (RPBE in 4, and rev-vdW-DF2 in 2 if every adsorbate crowds every other), and wrongly in 3 of the 11 that didn't. It was off by 78 K (16%; +58 K) in 18 lowest reported temperatures of growth, against 47 K for guessing, and by 267 K (50%; +255 K) in 8 of decomposition, or 126 K (24%; +37 K) with graphite, against 86 K. Temperatures outside 50 to 650 °C count as those ends, and without graphite 9 of the 15 precursors didn't decompose below 650 °C. Most of the processes that grew the metal burn the ligands of Ru, Rh or Ir, and none confirms the model's growth from a chloride, or of a silicide or an aluminide.", "The model also missed our pass mark on published processes for Co, Cu, Ni, Pt, W and four nitrides, with no silicide or aluminide among them. They were listed beforehand, but the model was then changed after runs on closely related cycles, and a few weren't calculated. In rev-vdW-DF2 it grew the metal in 13 of 15 that did (7 if every adsorbate crowds every other, and 4 in RPBE), though two of those were only a Cu precursor's own decomposition. The count stayed at 13 until more of nitrogen's steps were added, which made it 14, but that came after these results had been seen, so the gain is no test. It grew the metal in just 2 of 12 more that had been set aside as poorer tests. It grew a conducting nitride in 2 of 10 that did, and only from 450 °C. Of 28 that gave an oxide, another nitride or nothing, it wrongly grew the conductor in 11 (4 with that crowding), and nothing in 14. With O₂ or O₃ as the only co-reactant, all 12 processes of Co, Cu, Ni and W really gave oxides, but it gave the metal in 7. It was off by a mean 122 K (23% of the absolute temperature; +89 K with its sign) in 11 lowest reported temperatures of growth, most of all on the nitrides, against 79 K for guessing their median. In 11 temperatures of decomposition, many only bounds and none on Cu or Ni, it was off by 264 K (51%; +264 K), or 135 K (26%; +84 K) with graphite, against 66 K. Those figures count as 650 °C the 2 that didn't grow below that, and the 7 that didn't decompose (1 with graphite).", "Against the tabulated enthalpies of 26 whole reactions of 12 precursors (halides, carbonyls and RuO₄), for each molecule of precursor, the mean absolute error was 1.57 eV (47% of the mean size) in rev-vdW-DF2, 1.59 (47%) in r²SCAN+rVV10, 1.94 (57%) in optB88-vdW and 1.76 (52%) in RPBE. Every one was too far uphill in every method, so the methods' spread doesn't show this error. VASP repeated three of them in all but RPBE, and was a further 0.05 to 0.36 eV uphill (2% to 13% of the error). In rev-vdW-DF2, 93 differences between them of over 0.3 eV (5.1 on average) were 15% off, and 95% had the right sign. So rev-vdW-DF2 missed our pass mark (0.5 eV and 15%). For 3 that burn two precursors' ligands, the mean absolute error was 5.53 eV (8.9% of the mean size) in rev-vdW-DF2, 4.46 (7.1%) in r²SCAN+rVV10, 5.67 (9.1%) in optB88-vdW and 4.88 (7.8%) in RPBE. So rev-vdW-DF2 missed our pass mark (the same).", "Against 15 barriers of small molecules on Ru, Rh, Ir and NiAl, derived from measurements (three are those of functionals that match molecular beams, one of them RPBE), the mean absolute error was 0.41 eV (46% of the mean size) in rev-vdW-DF2, 0.50 (55%) in r²SCAN+rVV10, 0.35 (39%) in optB88-vdW and 0.16 (18%) in RPBE. On average rev-vdW-DF2 put the 7 from the gas 0.56 eV (77%) too low, the 5 splittings on the surface 0.29 eV (31%) too low and the 3 recombinations 0.28 eV (22%) too high. In rev-vdW-DF2, 29 differences between them of over 0.2 eV (0.87 on average) were 58% off, and 86% had the right sign. So rev-vdW-DF2 missed our pass mark (0.2 eV and 25%, with differences under 50% off and 85% right in sign). RPBE met it. Trends between faces are barely tested. No measured case had a halogen, a precursor or a large ligand, or was on Mo or a silicide.", "Against 9 binding energies of H, O and small molecules on Ru, Rh and Ir, derived from measurements, the mean absolute error was 0.33 eV (29% of the mean size) in rev-vdW-DF2, 0.49 (43%) in r²SCAN+rVV10, 0.33 (29%) in optB88-vdW and 0.29 (25%) in RPBE. In rev-vdW-DF2, all of them were too strong. RPBE's error is mostly that of NH₃ and two alkanes, which it binds too weakly or not at all. In rev-vdW-DF2, 7 differences between them of over 0.2 eV (0.61 on average) were 25% off, and 100% had the right sign. So rev-vdW-DF2 missed our pass mark (0.2 eV and 25%, with differences under 50% off and 85% right in sign). Trends between faces are barely tested. No measured case had a halogen, a precursor or a large ligand, or was on Mo or a compound."], "this_network": {"fragments": 48, "steps": {"with a saddle": 63, "with no saddle on their lowest proposed path": 2, "with an estimated top": 2, "dropped, since a fragment of theirs falls apart by itself": 2}, "layers": 9}, "how_steps_are_given": "Each functional's list is the reaction energy and the barrier (electronic, in eV), and log10 of the rate constant per second at 200, 300 and 400 °C. All are for the bare face, and count from reactants that lie apart, so crowding changes them. A rate is the constant times each reactant's coverage, and a landing's is for one site at its dose's pressure. The bonds and the prefactor are rev-vdW-DF2's, and the prefactor goes with the electronic barrier at 300 °C. The lists of fastest steps rank only scissions, chosen transfers and desorption, and not additions or most other reverse steps, which may be faster.", "cycle": {"simulation": "rev-vdW-DF2's at 400 °C", "outcome": "no growth of TiSi2", "route": "A closed route for one unit of film, which doesn't run at any useful rate. It's pieced together from the commonest steps in any of that simulation's cycles, with a preference for taking up a co-reactant and for ordinary by-products.", "net": {"reaction": "TiF4(g) + 4 SiCl4(g) + 8 H2(g) → TiSi2(s) + 2 SiF2(g) + 16 HCl(g)", "electronic energy, and free energy at 200, 300 and 400 °C with each gas at 1 bar, in eV": {"rev-vdW-DF2": [14.06, 9.91, 9.06, 8.22], "r²SCAN+rVV10": [15.49, 11.34, 10.49, 9.65], "optB88-vdW": [14.93, 10.79, 9.94, 9.1], "RPBE": [13.35, 9.21, 8.35, 7.51]}, "agreement": "The functionals agree on the sign at 300 °C, where they differ by up to 2.14 eV, or 23% of its mean size.", "by_other_methods": {"about": "Enthalpy at 298 K, partly from measurement. The gases and the solid's free atoms are in each method, in Gaussians, with rev-vdW-DF2's vibrations. The atoms condense by their elements' measured enthalpies of sublimation (CRC Handbook, 2000), and a compound forms from its elements in rev-vdW-DF2. It has no spin–orbit coupling, whose lowering of a heavy atom would put deposition further downhill. No rate or simulation uses it. Against the tabulated enthalpies of 12 reductions of gaseous halides and oxides by H₂, the mean absolute error was 0.46 eV (20% of the mean size) in ωB97M-V, 0.55 (23%) in ωB97M(2) and 0.35 (15%) in CCSD(T). So ωB97M-V missed our pass mark (0.5 eV and 15%). On the 26 reactions by which the slabs' methods were checked, the mean absolute error was 0.72 eV (21% of the mean size) in ωB97M-V, 0.85 (25%) in ωB97M(2) and 0.32 (9.4%) in CCSD(T). On the 3 that burn ligands, the mean absolute error was 1.68 eV (2.7% of the mean size) in ωB97M-V, 1.68 (2.7%) in ωB97M(2) and 0.32 (2.1%) in CCSD(T) (on the 1 that gave a value). No scored case had Rh or Ir.", "enthalpy_at_25_°C_eV": {"CCSD(T)": 13.19, "ωB97M-V": 13.31, "ωB97M(2)": 13.37}}}, "doses": [{"dose": "TiF4", "sum": "7/3 TiSi2(s) + TiF4(g) → 2/3 Ti5Si4(s) + 2 SiF2(g)", "steps": [{"step": "TiF4(g) → TiF4*", "rev-vdW-DF2": [-0.27, 0.0, 3.9, 3.8, 3.7], "r²SCAN+rVV10": [-0.36, 0.0, 3.9, 3.8, 3.8], "optB88-vdW": [-0.37, 0.0, 3.9, 3.8, 3.8], "RPBE": [0.17, 0.17, -0.6, 0.0, 0.4]}, {"step": "TiF4* → TiF3* + F*", "rev-vdW-DF2": [-0.93, 0.18, 10.1, 10.4, 10.6], "r²SCAN+rVV10": [-1.22, 0.2, 9.9, 10.2, 10.5], "optB88-vdW": [-0.92, 0.14, 10.6, 10.8, 11.0], "RPBE": [-0.11, 0.5, 6.7, 7.6, 8.3], "bonds_at_the_saddle": "Ti–F 3.38 Å", "log10_prefactor": 12.0}, {"step": "TiF3* → TiF2* + F*", "rev-vdW-DF2": [0.23, 0.73, 5.2, 6.6, 7.5], "r²SCAN+rVV10": [0.26, 0.77, 4.7, 6.2, 7.2], "optB88-vdW": [0.27, 0.73, 5.2, 6.6, 7.5], "RPBE": [0.12, 0.6, 6.6, 7.7, 8.5], "bonds_at_the_saddle": "Ti–F 3.04 Å", "log10_prefactor": 13.0}, {"step": "TiF2* → TiF* + F*", "rev-vdW-DF2": [-0.01, 0.59, 7.2, 8.3, 9.1], "r²SCAN+rVV10": [-0.05, 0.6, 7.1, 8.2, 8.9], "optB88-vdW": [0.07, 0.65, 6.6, 7.8, 8.6], "RPBE": [-0.1, 0.39, 9.3, 10.0, 10.5], "bonds_at_the_saddle": "Ti–F 1.95 Å", "log10_prefactor": 13.5}, {"step": "TiF* → Ti* + F*", "rev-vdW-DF2": [0.89, 1.04, 1.2, 3.1, 4.5], "r²SCAN+rVV10": [0.84, 1.05, 1.1, 3.0, 4.4], "optB88-vdW": [0.91, 1.05, 1.1, 3.1, 4.4], "RPBE": [1.05, 1.05, 1.2, 3.1, 4.5], "bonds_at_the_saddle": "Ti–F 2.92 Å", "log10_prefactor": 12.3}, {"step": "Ti* → Ti(s)", "reaction_energy_eV": {"rev-vdW-DF2": 0.47, "r²SCAN+rVV10": 0.6, "optB88-vdW": 0.43, "RPBE": 0.49}}, {"step": "TiSi2(s) → TiSi(s) + Si*", "times": "2", "reaction_energy_eV": {"rev-vdW-DF2": 0.1, "r²SCAN+rVV10": 0.0, "optB88-vdW": -0.03, "RPBE": 0.07}}, {"step": "5 TiSi(s) → Ti5Si4(s) + Si*", "times": "2/5", "reaction_energy_eV": {"rev-vdW-DF2": 0.54, "r²SCAN+rVV10": 0.6, "optB88-vdW": 0.45, "RPBE": 0.51}}, {"step": "5/4 Ti(s) + Si* → 1/4 Ti5Si4(s)", "times": "4/5", "reaction_energy_eV": {"rev-vdW-DF2": -1.78, "r²SCAN+rVV10": -1.89, "optB88-vdW": -1.71, "RPBE": -1.73}}, {"step": "Si* + F* → SiF*", "times": "2", "rev-vdW-DF2": [-0.23, 0.93, 2.8, 4.5, 5.7], "r²SCAN+rVV10": [-0.2, 1.13, 0.6, 2.7, 4.2], "optB88-vdW": [-0.15, 0.82, 3.9, 5.4, 6.5], "RPBE": [-0.35, 1.02, 1.9, 3.7, 5.1], "bonds_at_the_saddle": "F–Si 2.17 Å", "log10_prefactor": 12.7}, {"step": "SiF* + F* → SiF2*", "times": "2", "rev-vdW-DF2": [0.11, 0.88, 3.6, 5.2, 6.4], "r²SCAN+rVV10": [0.09, 1.04, 1.9, 3.8, 5.2], "optB88-vdW": [0.02, 0.87, 3.7, 5.3, 6.4], "RPBE": [-0.01, 0.83, 4.1, 5.6, 6.7], "bonds_at_the_saddle": "F–Si 1.85 Å", "log10_prefactor": 12.9}, {"step": "SiF2* → SiF2(g)", "times": "2", "rev-vdW-DF2": [1.91, 1.91, -2.5, 0.8, 3.1], "r²SCAN+rVV10": [2.39, 2.39, -7.7, -3.4, -0.5], "optB88-vdW": [1.86, 1.86, -2.0, 1.3, 3.5], "RPBE": [1.52, 1.52, 1.7, 4.3, 6.1], "log10_prefactor": 17.6}, {"step": "5/6 TiSi2(s) → 1/6 Ti5Si4(s) + Si*", "times": "2/5", "reaction_energy_eV": {"rev-vdW-DF2": 0.17, "r²SCAN+rVV10": 0.1, "optB88-vdW": 0.05, "RPBE": 0.15}}]}, {"dose": "SiCl4", "sum": "2/3 Ti5Si4(s) + 4 SiCl4(g) → 10/3 TiSi2(s) + 16 Cl*", "steps": [{"step": "SiCl4(g) → SiCl4*", "times": "4", "rev-vdW-DF2": [-0.35, 0.0, 4.8, 4.8, 4.6], "r²SCAN+rVV10": [-0.36, 0.0, 4.8, 4.8, 4.6], "optB88-vdW": [-0.46, 0.0, 4.8, 4.8, 4.7], "RPBE": [0.19, 0.19, -0.5, 0.0, 0.5]}, {"step": "SiCl4* → SiCl3* + Cl*", "times": "4", "note": "Its top is the highest of several saddles.", "rev-vdW-DF2": [-1.21, 0.52, 6.8, 7.8, 8.4], "r²SCAN+rVV10": [-1.3, 0.63, 5.7, 6.8, 7.6], "optB88-vdW": [-1.15, 0.56, 6.4, 7.5, 8.2], "RPBE": [-0.62, 0.99, 1.8, 3.6, 4.9], "bonds_at_the_saddle": "Cl–Si 2.14 Å", "log10_prefactor": 12.4}, {"step": "SiCl3* → SiCl2* + Cl*", "times": "4", "rev-vdW-DF2": [-0.6, 0.35, 8.8, 9.5, 9.9], "r²SCAN+rVV10": [-0.65, 0.55, 6.8, 7.8, 8.5], "optB88-vdW": [-0.5, 0.42, 8.1, 8.8, 9.4], "RPBE": [-0.47, 0.42, 8.1, 8.9, 9.4], "bonds_at_the_saddle": "Cl–Si 2.39 Å", "log10_prefactor": 12.6}, {"step": "SiCl2* → SiCl* + Cl*", "times": "4", "rev-vdW-DF2": [-0.72, 0.4, 8.2, 9.0, 9.5], "r²SCAN+rVV10": [-0.73, 0.6, 6.2, 7.3, 8.0], "optB88-vdW": [-0.6, 0.45, 7.7, 8.5, 9.1], "RPBE": [-0.56, 0.66, 5.4, 6.7, 7.5], "bonds_at_the_saddle": "Si–Cl 2.38 Å", "log10_prefactor": 12.5}, {"step": "SiCl* → Cl* + Si*", "times": "4", "rev-vdW-DF2": [-0.18, 0.71, 5.0, 6.3, 7.2], "r²SCAN+rVV10": [-0.22, 0.82, 3.9, 5.4, 6.4], "optB88-vdW": [-0.23, 0.74, 4.7, 6.0, 7.0], "RPBE": [0.05, 0.78, 4.3, 5.7, 6.7], "bonds_at_the_saddle": "Si–Cl 2.57 Å", "log10_prefactor": 12.6}, {"step": "Ti5Si4(s) + Si* → 5 TiSi(s)", "times": "2/3", "reaction_energy_eV": {"rev-vdW-DF2": -0.54, "r²SCAN+rVV10": -0.6, "optB88-vdW": -0.45, "RPBE": -0.51}}, {"step": "TiSi(s) + Si* → TiSi2(s)", "times": "10/3", "reaction_energy_eV": {"rev-vdW-DF2": -0.1, "r²SCAN+rVV10": 0.0, "optB88-vdW": 0.03, "RPBE": -0.07}}]}, {"dose": "H2", "sum": "8 H2(g) + 16 Cl* → 16 HCl(g)", "steps": [{"step": "H2(g) → H2*", "times": "8", "rev-vdW-DF2": [-0.05, 0.0, 5.8, 5.7, 5.7], "r²SCAN+rVV10": [-0.04, 0.0, 5.8, 5.7, 5.7], "optB88-vdW": [-0.06, 0.0, 5.8, 5.7, 5.7], "RPBE": [0.01, 0.01, 5.8, 5.7, 5.7]}, {"step": "H2* → 2 H*", "times": "8", "note": "Its top is the highest of several saddles.", "rev-vdW-DF2": [-0.77, 0.18, 8.2, 8.5, 8.7], "r²SCAN+rVV10": [-0.99, 0.16, 8.4, 8.7, 8.9], "optB88-vdW": [-0.72, 0.2, 8.0, 8.4, 8.6], "RPBE": [-0.57, 0.27, 7.2, 7.7, 8.1], "bonds_at_the_saddle": "H–H 0.77 Å", "log10_prefactor": 10.1}, {"step": "Cl* + H* → HCl*", "times": "16", "rev-vdW-DF2": [1.66, 1.71, -4.5, -1.3, 0.9], "r²SCAN+rVV10": [1.87, 1.92, -6.7, -3.1, -0.7], "optB88-vdW": [1.63, 1.7, -4.3, -1.2, 1.0], "RPBE": [1.31, 1.49, -2.0, 0.7, 2.6], "bonds_at_the_saddle": "Cl–H 1.43 Å", "log10_prefactor": 13.7}, {"step": "HCl* → HCl(g)", "times": "16", "rev-vdW-DF2": [0.25, 0.25, 11.9, 12.2, 12.4], "r²SCAN+rVV10": [0.24, 0.24, 11.9, 12.2, 12.4], "optB88-vdW": [0.28, 0.28, 11.5, 11.9, 12.2], "RPBE": [0.01, 0.01, 13.0, 13.1, 13.1], "log10_prefactor": 14.4}]}]}, "competing_reactions": {"fastest_steps_of_each_reactant_and_ligand": {"TiF4*": [{"step": "TiF4* → TiF4(g)", "rev-vdW-DF2": [0.27, 0.27, 12.7, 13.0, 13.1], "r²SCAN+rVV10": [0.36, 0.36, 11.7, 12.2, 12.5], "optB88-vdW": [0.37, 0.37, 11.6, 12.1, 12.4], "RPBE": [-0.17, 0.0, 13.0, 13.1, 13.1], "log10_prefactor": 15.4}, {"step": "TiF4* → TiF3* + F*", "values": "as above"}, {"step": "TiF4* + Si* → TiF3* + SiF*", "note": "Its top is the highest of several saddles.", "rev-vdW-DF2": [-1.16, 0.27, 8.9, 9.4, 9.7], "r²SCAN+rVV10": [-1.41, 0.2, 9.7, 10.0, 10.3], "optB88-vdW": [-1.07, 0.27, 9.0, 9.4, 9.8], "RPBE": [-0.46, 0.75, 3.8, 5.2, 6.1], "bonds_at_the_saddle": "Ti–F 1.91 Å, F–Si 2.05 Å", "log10_prefactor": 11.8}], "SiCl4*": [{"step": "SiCl4* → SiCl4(g)", "rev-vdW-DF2": [0.35, 0.35, 12.5, 13.0, 13.1], "r²SCAN+rVV10": [0.36, 0.36, 12.5, 12.9, 13.1], "optB88-vdW": [0.46, 0.46, 11.4, 12.1, 12.5], "RPBE": [-0.19, 0.0, 13.0, 13.1, 13.1], "log10_prefactor": 16.1}, {"step": "SiCl4* → SiCl3* + Cl*", "values": "as above"}], "H2*": [{"step": "H2* → H2(g)", "rev-vdW-DF2": [0.05, 0.05, 11.1, 11.0, 11.0], "r²SCAN+rVV10": [0.04, 0.04, 11.2, 11.1, 11.0], "optB88-vdW": [0.06, 0.06, 11.0, 10.9, 10.9], "RPBE": [-0.01, 0.0, 11.7, 11.5, 11.4], "log10_prefactor": 11.5}, {"step": "H2* → 2 H*", "values": "as above"}, {"step": "H2* + F* → HF* + H*", "rev-vdW-DF2": [0.72, 1.18, -3.2, -1.0, 0.5], "r²SCAN+rVV10": [0.73, 1.22, -3.6, -1.4, 0.2], "optB88-vdW": [0.8, 1.25, -3.9, -1.6, 0.0], "RPBE": [0.65, 1.33, -4.8, -2.3, -0.6], "bonds_at_the_saddle": "H–H 0.85 Å, H–F 1.43 Å", "log10_prefactor": 9.3}]}, "the_precursor_alone": {"about": "One dose and purge of the precursor on the clean face at 400 °C, in rev-vdW-DF2's simulation.", "gases_given_off_less_taken_up_per_nm2": {"SiF2(g)": 2.5, "TiF4(g)": -2.1, "TiF3(g)": 0.4, "SiF4(g)": 0.047}, "left_on_each_nm2": {"Si*": 3.5, "TiF*": 2.2}, "one_of_its_routes": "5/4 TiSi2(s) + TiF4(g) → 1/4 Ti5Si4(s) + TiF* + 3/2 SiF2(g)", "steps": [{"step": "TiF4(g) → TiF4*", "values": "as above"}, {"step": "TiF4* → TiF3* + F*", "values": "as above"}, {"step": "TiF3* → TiF2* + F*", "values": "as above"}, {"step": "TiF2* → TiF* + F*", "values": "as above"}, {"step": "5/6 TiSi2(s) → 1/6 Ti5Si4(s) + Si*", "times": "3/2", "values": "as above"}, {"step": "Si* + F* → SiF*", "times": "3/2", "values": "as above"}, {"step": "SiF* + F* → SiF2*", "times": "3/2", "values": "as above"}, {"step": "SiF2* → SiF2(g)", "times": "3/2", "values": "as above"}]}, "by_thermodynamics": {"about": "Each reactant's most favourable overall reaction by itself or with the film, whatever its rate, among the calculated solids and this network's gases, by rev-vdW-DF2's free energy at 300 °C.", "TiF4": {"reaction": "2 TiSi2(s) + TiF4(g) → 3 TiSi(s) + SiF4(g)", "electronic energy, and free energy at 200, 300 and 400 °C with each gas at 1 bar, in eV": {"rev-vdW-DF2": [-0.56, -0.35, -0.31, -0.28], "r²SCAN+rVV10": [-1.02, -0.81, -0.77, -0.74], "optB88-vdW": [-0.76, -0.55, -0.51, -0.48], "RPBE": [-0.28, -0.07, -0.03, 0.01]}, "agreement": "The functionals agree on the sign at 300 °C, where they differ by up to 0.74 eV, or 183% of its mean size."}, "SiCl4": {"reaction": "TiSi2(s) + SiCl4(g) → 3 Si(s) + TiCl4(g)", "electronic energy, and free energy at 200, 300 and 400 °C with each gas at 1 bar, in eV": {"rev-vdW-DF2": [-0.27, -0.35, -0.36, -0.38], "r²SCAN+rVV10": [-0.23, -0.3, -0.32, -0.34], "optB88-vdW": [-0.7, -0.78, -0.79, -0.81], "RPBE": [-0.36, -0.43, -0.45, -0.47]}, "agreement": "The functionals agree on the sign at 300 °C, where they differ by up to 0.47 eV, or 98% of its mean size."}, "H2": "none"}, "decomposition_in_the_gas": {"method": "Single points in Gaussian bases in our DFT code, on PBE0-D3(BJ) structures, for the single steps that a search with the learned potential OrbMol-v2 found likeliest. Saddles have transition-state theory's rates, and bonds that break without one a ceiling, from rejoining at every collision. The rates are for 10 Pa of the vapour in 100 Pa of N2, and are forward ones alone, so less is lost where the products rejoin. Surfaces, chains and routes of several steps aren't counted, and can be far faster. Against 5 measured rates of silanes' and aluminium alkyls' eliminations at high pressure, the rates were off by a mean factor of 18.1 in ωB97M-V, 19.8 in PBE0-D3(BJ) and 86.0 in r²SCAN-D4. As free-energy barriers, in ωB97M-V, 8 differences between them of over 0.2 eV (0.68 on average) were 29% off, and 100% had the right sign. So ωB97M-V missed our pass mark (tenfold, with differences under 50% off and 85% right in sign). No transition metal's rate was checked, nor the slowing at low pressure. These rates aren't in the simulation.", "TiF4": {"fastest_at_400_°C": "TiF4 → TiF3 + F", "log10 of a ceiling on the calculated channels' forward rate per second at 200, 300 and 400 °C": {"ωB97M-V": [-42.3, -32.2, -25.2], "PBE0-D3(BJ)": [-42.5, -32.3, -25.3], "r²SCAN-D4": [-46.8, -35.9, -28.3], "ωB97M(2)": [-43.5, -33.2, -26.0], "CCSD(T)": [-43.4, -33.1, -26.0]}}, "SiCl4": {"fastest_at_400_°C": "SiCl4 → SiCl3 + Cl", "log10 of a ceiling on the calculated channels' forward rate per second at 200, 300 and 400 °C": {"ωB97M-V": [-33.7, -25.2, -19.3], "PBE0-D3(BJ)": [-31.8, -23.6, -18.0], "r²SCAN-D4": [-31.6, -23.5, -17.9], "ωB97M(2)": [-33.3, -24.9, -19.1], "CCSD(T)": [-32.7, -24.4, -18.6]}}, "H2": {"fastest_at_400_°C": "H2 → 2 H", "log10 of a ceiling on the calculated channels' forward rate per second at 200, 300 and 400 °C": {"ωB97M-V": [-39.8, -31.6, -25.8], "PBE0-D3(BJ)": [-38.0, -30.1, -24.5], "r²SCAN-D4": [-39.4, -31.3, -25.6], "ωB97M(2)": [-39.8, -31.6, -25.8], "CCSD(T)": [-40.2, -31.9, -26.1]}}}}, "simulated_growth": {"about": "Simulated every 25 °C. Growth is the metal's atoms a nm² in the last cycle, and counts from 0.15. It's unlimited, as in chemical vapour deposition, if it's over 30 or if a dose of the precursor by itself still deposits over a quarter as much after 200 to 1,900 s of it, on the shared steps, which lack any traps or routes that this cycle's add. That deposit may then still be changing, by tenfold or more. What one reactant deposits otherwise is named at about that share, and etching is a net loss of the metal. Such rates assume an endless supply of gas. Self-limited growth needn't be saturated, since the cycle may clear the residues that stop a reactant by itself. A window is where growth is self-limited, the metal's share of the deposit is within 9 at.% of the film's, the precursor doesn't go on depositing with its residues, and no foreign solid is named. One is named only if it's favoured at the end of every dose (in unlimited growth, of the precursor's), among the elements and the incomplete set of compounds, nearly all binary, that were calculated. The face also has to hold over one atom a nm² of each of its foreign elements, even if only in whole ligands, so a solid may be favoured within a window too. Of several, the one that gains most for each of its atoms is named, though another may be more stable. All four functionals put every checked deposition from a halide, a carbonyl or RuO4 too far uphill, by about half of its enthalpy's mean size, so a lack of growth, or etching, may be false even where they agree.", "doubt": "TiF3 leaves as fast as its vapour pressure in the model allows at 375 to 450 °C in r²SCAN+rVV10; 325 to 350 °C in optB88-vdW. That rate is an upper bound, and the pressure can be several powers of ten off, so any etching, onset or end of growth there is unsure.", "rev-vdW-DF2": {"outcomes": {"50 to 75 °C": "no growth of TiSi2, with solid TiF3 favoured", "100 to 400 °C": "no growth of TiSi2", "425 to 500 °C": "etching", "525 to 650 °C": "etching; a dose converts or removes nearly all of the main solid within reach, so the amounts may depend on that assumed depth"}, "°C": [100, 150, 200, 250, 300, 350, 400], "Ti in a cycle": [0, 0.0062, 0, 0, -0.0081, -0.03, -0.088], "Si in a cycle": [0, -0.0065, 0, 0, -0.016, -0.059, -0.18], "Ti from the precursor alone": [0, 0.029, 0, 0, 0, -0.015, "etches all within reach"], "still_changing_in_the_last_cycle": "175 to 200 °C", "at_400_°C_where_the_cycles_give_no_growth": {"left_on_each_nm2": {"Si*": 2.0, "TiCl*": 1.6, "TiF*": 0.87, "Cl*": 0.12}}}, "r²SCAN+rVV10": {"outcomes": {"50 to 200 °C": "no growth of TiSi2, with solid TiF3 favoured", "225 to 425 °C": "no growth of TiSi2", "450 to 500 °C": "etching", "525 to 650 °C": "etching; a dose converts or removes nearly all of the main solid within reach, so the amounts may depend on that assumed depth"}, "°C": [100, 150, 200, 250, 300, 350, 400], "Ti in a cycle": [0, 0, -0.0051, 0, 0, 0, -0.029], "Si in a cycle": [0, 0, -0.011, 0, 0, 0, -0.058], "Ti from the precursor alone": [0, 0, 0.01, -0.015, 0.005, 0, "etches all within reach"], "still_changing_in_the_last_cycle": "175 and 225 to 250 °C", "at_400_°C_where_the_cycles_give_no_growth": {"left_on_each_nm2": {"TiCl*": 3.8, "TiF*": 3.4, "Si*": 0.71, "Cl*": 0.084}}}, "optB88-vdW": {"outcomes": {"50 to 75 °C": "no growth of TiSi2, with solid TiF3 favoured", "100 to 350 °C": "no growth of TiSi2", "375 to 475 °C": "etching", "500 to 650 °C": "etching; a dose converts or removes nearly all of the main solid within reach, so the amounts may depend on that assumed depth"}, "°C": [100, 150, 200, 250, 300, 350, 400], "Ti in a cycle": [0.0071, 0, 0, 0, -0.024, -0.091, -0.3], "Si in a cycle": [-0.0077, 0, 0, 0, -0.049, -0.18, -0.6], "Ti from the precursor alone": [0, 0, 0, 0, 0, -0.026, "etches all within reach"], "at_350_°C_where_the_cycles_give_no_growth": {"left_on_each_nm2": {"Si*": 2.5, "TiCl*": 1.6, "TiF*": 0.65, "Cl*": 0.07}}}, "RPBE": {"outcomes": {"50 to 650 °C": "no growth of TiSi2"}, "°C": [100, 150, 200, 250, 300, 350, 400], "Ti in a cycle": [0, 0, 0, 0, 0, 0, 0], "Si in a cycle": [0, 0, 0, 0, 0, 0, 0], "Ti from the precursor alone": [0, 0, 0, 0, 0, 0, 0], "where_the_film_loses_almost_only_Si,_which_can't_last": "550 to 650 °C", "at_400_°C_where_the_cycles_give_no_growth": {"left_on_each_nm2": {"Si*": 3.8}, "most_limiting_step": "TiF4* → TiF3* + F*, in the dose and purge of TiF4. Its barrier on the bare face is 0.50 eV. Made ten times faster both ways, it raises the growth a few cycles later from 9.2e-05 to 0.00053, the most of 7 tried that pile up no residue. Over the last 20 of 200 more cycles the mean growth is 0.00051 with that haste, and 9.1e-05 without."}}, "rev-vdW-DF2, if every adsorbate crowds every other": {"50 °C": "no growth of TiSi2, with solid TiF3 favoured", "75 to 400 °C": "no growth of TiSi2", "425 to 525 °C": "etching", "550 to 650 °C": "etching; a dose converts or removes nearly all of the main solid within reach, so the amounts may depend on that assumed depth"}, "rev-vdW-DF2, if a metal atom can join or leave the film with one halogen, as at a kink": {"50 to 75 °C": "no growth of TiSi2, with solid TiF3 favoured", "100 to 400 °C": "no growth of TiSi2", "425 to 500 °C": "etching", "525 to 650 °C": "etching; a dose converts or removes nearly all of the main solid within reach, so the amounts may depend on that assumed depth"}}, "one_simulated_cycle": {"about": "Cycle 45 of rev-vdW-DF2's simulation at 400 °C, on each nm². Only the largest amounts are given.", "doses": [{"dose": "TiF4", "gases_given_off_less_taken_up": {"TiF4(g)": -0.86, "SiF2(g)": 0.49, "TiF3(g)": 0.46, "TiCl4(g)": 0.052, "SiF4(g)": 0.0063, "TiCl3(g)": 0.0052}, "left_after_its_purge": {"Si*": 2.2, "TiF*": 1.9, "TiCl*": 1.4, "Cl*": 0.1}, "change_in_solids": {"TiSi(s)": -0.58, "TiSi2(s)": -0.088, "Ti5Si4(s)": 0.032}}, {"dose": "SiCl4", "gases_given_off_less_taken_up": {"SiCl4(g)": -0.34, "TiF4(g)": 0.23, "TiCl4(g)": 0.17, "TiCl3(g)": 0.02, "SiF2(g)": 0.018, "TiF3(g)": 0.0054}, "left_after_its_purge": {"Si*": 2.1, "TiCl*": 1.9, "TiF*": 0.95, "Cl*": 0.27}, "change_in_solids": {"TiSi(s)": 1.7, "Ti5Si4(s)": -0.33}}, {"dose": "H2", "gases_given_off_less_taken_up": {"HCl(g)": 0.39, "H2(g)": -0.23, "HF(g)": 0.065}, "left_after_its_purge": {"Si*": 2.0, "TiCl*": 1.6, "TiF*": 0.87, "Cl*": 0.12}, "change_in_solids": {"TiSi(s)": -1.2, "Ti5Si4(s)": 0.3}}]}, "simulated_window_up_to_400_°C": {"rev-vdW-DF2": "none", "r²SCAN+rVV10": "none", "optB88-vdW": "none", "RPBE": "none", "agreement": "No functional has one.", "rev-vdW-DF2, if every adsorbate crowds every other": "none", "rev-vdW-DF2, if a metal atom can join or leave the film with one halogen, as at a kink": "none"}}